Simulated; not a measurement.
{"material": "amorphous SiO₂/largely crystalline HfO₂ with an oxide layer of 75% Ce and 25% Ta", "family": "dipole layers between amorphous silica and largely crystalline hafnia", "design": {"dopant": "Ce", "codopant": "Ta", "share": 25}, "added_cations_1e14_per_cm2": {"Ce": 5.44, "Ta": 1.81}, "method": "Learned potentials made this structure. NEP89 quenched the two films, and PET-MAD relaxed them, and then, with every mass set to 25 u, melted the middle of the stack at 5000 K, held it at 3200 K for 4.5 ps, cooled it to 1400 K in 9 ps and then to 100 K, and relaxed it. r²SCAN at 500 eV (PAW, Γ point, dipole correction) then relaxed it for up to 12 steps, towards 0.12 eV/Å. Atoms tagged 0 stayed where the potentials put them, and those tagged 2 moved as one body. The undoped stacks' and crystalline oxides' values were calculated beforehand in the DFT code, with the same PAW files. A threshold shift is the vacuum step of a blank, which is the same stack with a layer of HfO₂, less this stack's.", "check_against_measurements": "This method missed its check: for six elements, differences between mean shifts were 0.32 V off, where 0.25 was allowed and predicting no change gives 0.44. That supports a large change's direction, and not its size. The other quantities are unchecked. No measured shift was compared for Ce.", "limits": "There is no silicon channel, gate metal or fixed charge, and the layer was put at the interface by hand. The potentials have no explicit long-range electrostatics. PET-MAD's energies favour large dipoles more than r²SCAN's do, so it probably exaggerates differences between layers. The slab's free faces can set its gap. The melt's height is fixed by an assumed volume for each oxide, which the added thickness mostly repeats.", "note": "This is one small glass. Its step scatters from glass to glass by 0.6 to 1.2 V, depending on the layer, so only the mean of many is a prediction. A state's shares are as the DFT code divides it among the atoms, and another division would give other shares.", "zero_of_the_shifts": "The blank only adds HfO₂ to HfO₂, which should shift nothing, yet its vacuum step lies 0.26 ± 0.05 V from that of the stack with no layer, for an unknown cause. So the zero of these shifts is unsure by about that much, and those from the blank were mostly more negative than the measured ones.", "threshold_shift_of_all_cells_V": {"mean": -0.373, "standard_error": 0.055, "cells": 120, "mean_from_the_stack_with_no_layer": -0.098}, "r2SCAN": {"vacuum_step_hafnia_less_silica_eV": -1.745, "slab_gap_eV": 1.517, "highest_filled_state_shares": {"O": 0.9, "Si": 0.03, "Hf": 0.0, "Ce": 0.07, "Ta": 0.0}, "lowest_empty_state_shares": {"O": 0.04, "Si": 0.0, "Hf": 0.0, "Ce": 0.96, "Ta": 0.0}, "threshold_shift_V": 0.407, "largest_force_left_eV_per_angstrom": 0.109, "dopants": {"Ce": {"effective_coordination_number": 5.15, "oxygen_bond_angstrom": 2.242, "share_of_its_oxygens_on_Si": 0.43, "share_of_its_oxygens_on_Hf": 0.57}, "Ta": {"effective_coordination_number": 5.1, "oxygen_bond_angstrom": 1.941, "share_of_its_oxygens_on_Si": 0.1, "share_of_its_oxygens_on_Hf": 0.7}}, "Si_O_Si_bridges": 39, "oxygens_on_one_Si": 18, "O_O_bonds": 0}, "structure_from_the_learned_potentials": {"cell_angstrom": [10.5, 10.5, 30.0], "elements": "O Si O O O O Si O O O Si O O O Si O O Si O Si O Si O O O Si O Si Si O Si Si O O O O Si O O O O O Si O O O O O Si Si Si Si O O O O O O O O Si O O Si Si Si O O Si O Si O Hf O O O Hf Hf Hf O O O Hf Hf O O O Hf Hf O O Hf O O O O Hf O O Hf Hf Hf O O O O O O Hf O Hf O O O O O Hf O Hf Hf O Hf O Hf O O O O O O Hf O Hf O O O O O Hf Hf O O O O Ce O O O O O Ce O Ta O O Ce Ce O O O O O Ce Ce O Ta O O O", "tags": "1010111101100101101110101000101111011100001000010010101001000001011011002222222111221221121211111221122211222111212121212121212122112212121112111111111111111111111111111", "positions_angstrom": [[6.101, 9.723, 10.337], [9.276, 6.598, 8.974], [5.345, 8.119, 13.641], [2.996, 5.014, 5.257], [7.376, 1.187, 11.561], [1.313, 5.521, 13.473], [7.01, 1.595, 13.078], [2.175, 8.413, 12.64], [1.563, 6.036, 6.988], [8.462, 6.414, 10.359], [1.417, 9.796, 12.262], [9.256, 2.443, 7.542], [2.486, 1.594, 8.982], [7.985, 8.715, 13.135], [8.118, 1.306, 7.431], [8.513, 9.715, 10.328], [2.71, 4.386, 10.309], [5.619, 5.34, 8.528], [6.759, 5.804, 13.253], [2.941, 0.426, 10.028], [7.619, 0.814, 14.376], [3.418, 9.474, 7.511], [3.84, 1.08, 11.205], [8.483, 7.932, 8.456], [3.818, 5.916, 12.18], [4.455, 5.193, 5.96], [5.246, 6.572, 5.598], [1.819, 4.564, 6.324], [5.89, 6.737, 14.306], [4.248, 5.209, 7.618], [0.653, 8.231, 15.992], [1.145, 3.898, 10.364], [8.271, 5.403, 17.566], [0.255, 5.103, 11.077], [0.328, 7.123, 8.92], [9.312, 4.755, 13.389], [9.583, 8.591, 13.25], [0.937, 2.666, 11.398], [0.644, 3.569, 8.829], [4.739, 2.2, 7.674], [10.146, 8.079, 6.546], [4.772, 8.794, 6.935], [10.448, 5.639, 12.585], [6.522, 4.073, 8.009], [7.016, 1.912, 6.397], [3.622, 9.763, 9.114], [6.17, 6.789, 8.056], [9.932, 7.149, 12.582], [5.922, 2.996, 6.918], [5.887, 7.631, 6.682], [7.326, 0.321, 10.195], [8.675, 8.676, 7.03], [4.732, 8.631, 16.663], [8.685, 10.321, 7.079], [1.691, 10.222, 10.734], [0.257, 4.085, 6.221], [2.465, 3.141, 6.846], [3.129, 2.738, 13.376], [2.119, 8.528, 7.364], [7.323, 1.287, 8.845], [10.026, 3.853, 7.675], [3.101, 0.407, 6.778], [5.366, 3.873, 5.658], [4.093, 4.791, 11.078], [0.922, 7.451, 7.427], [7.72, 4.542, 13.712], [4.832, 3.454, 11.621], [9.201, 5.213, 8.075], [4.243, 2.137, 12.369], [5.23, 5.432, 10.073], [3.167, 1.871, 7.526], [7.318, 8.254, 6.192], [9.705, 2.394, 23.213], [8.35, 9.398, 24.674], [3.099, 5.894, 24.684], [8.35, 5.893, 24.675], [9.718, 5.893, 23.207], [7.048, 4.141, 24.313], [9.717, 9.395, 23.205], [9.25, 2.366, 21.073], [10.324, 8.759, 14.681], [7.297, 4.361, 15.26], [1.803, 7.643, 24.314], [7.055, 7.644, 24.305], [9.529, 9.374, 21.025], [8.291, 0.658, 22.723], [5.9, 2.396, 24.742], [0.288, 2.323, 19.568], [8.16, 7.67, 20.529], [3.041, 4.136, 22.732], [1.748, 5.842, 20.569], [1.795, 0.646, 24.321], [4.432, 6.161, 14.898], [1.574, 7.8, 18.917], [7.387, 3.157, 13.023], [4.232, 5.937, 21.107], [3.882, 6.743, 16.863], [0.647, 2.394, 24.743], [5.57, 4.142, 22.929], [2.83, 7.629, 20.564], [2.76, 4.088, 20.649], [4.465, 5.894, 23.211], [0.322, 4.141, 22.93], [5.91, 5.899, 24.733], [8.212, 9.23, 16.298], [7.0, 5.98, 20.828], [3.054, 7.646, 22.729], [5.569, 0.648, 22.929], [4.453, 2.395, 23.22], [10.467, 1.805, 15.266], [2.835, 0.593, 20.637], [9.667, 4.004, 19.191], [5.911, 9.392, 24.735], [6.631, 1.458, 19.889], [5.58, 7.646, 22.917], [4.241, 4.146, 19.284], [7.048, 0.647, 24.312], [6.336, 0.042, 17.244], [4.465, 9.396, 23.213], [0.371, 9.404, 19.221], [3.091, 2.397, 24.702], [8.331, 4.349, 20.615], [8.292, 4.135, 22.725], [5.526, 5.821, 19.454], [0.658, 5.898, 24.738], [7.014, 9.373, 20.499], [3.099, 9.397, 24.685], [4.092, 0.87, 18.963], [0.321, 0.648, 22.93], [3.04, 0.658, 22.734], [2.817, 6.857, 13.604], [6.878, 7.192, 15.528], [1.797, 4.141, 24.32], [8.342, 2.396, 24.692], [1.448, 0.681, 19.108], [0.332, 7.645, 22.92], [2.296, 5.705, 17.361], [8.305, 7.646, 22.72], [8.209, 0.503, 20.612], [8.252, 7.342, 17.144], [9.422, 0.623, 18.963], [0.657, 9.391, 24.736], [6.768, 3.986, 19.27], [4.174, 7.371, 18.95], [1.076, 2.394, 13.523], [10.304, 9.693, 12.334], [9.382, 7.857, 18.897], [6.864, 7.497, 18.742], [10.242, 6.983, 16.561], [5.389, 1.4, 13.281], [9.148, 0.692, 16.357], [5.55, 2.754, 17.348], [7.09, 3.975, 17.095], [4.182, 9.396, 20.934], [1.804, 0.445, 13.327], [0.616, 5.754, 18.56], [7.3, 8.105, 11.03], [9.48, 5.966, 21.045], [2.156, 7.7, 15.534], [4.204, 2.361, 21.057], [1.681, 9.368, 20.848], [1.625, 3.699, 18.966], [6.21, 9.566, 15.271], [5.442, 9.462, 18.759], [1.596, 2.34, 21.092], [5.197, 2.436, 19.159], [8.268, 2.56, 17.131], [5.452, 5.542, 17.391], [0.479, 9.474, 17.057]]}, "structure_after_r2SCAN": {"cell_angstrom": [10.5, 10.5, 30.0], "elements": "O Si O O O O Si O O O Si O O O Si O O Si O Si O Si O O O Si O Si Si O Si Si O O O O Si O O O O O Si O O O O O Si Si Si Si O O O O O O O O Si O O Si Si Si O O Si O Si O Hf O O O Hf Hf Hf O O O Hf Hf O O O Hf Hf O O Hf O O O O Hf O O Hf Hf Hf O O O O O O Hf O Hf O O O O O Hf O Hf Hf O Hf O Hf O O O O O O Hf O Hf O O O O O Hf Hf O O O O Ce O O O O O Ce O Ta O O Ce Ce O O O O O Ce Ce O Ta O O O", "tags": "1010111101100101101110101000101111011100001000010010101001000001011011002222222111221221121211111221122211222111212121212121212122112212121112111111111111111111111111111", "positions_angstrom": [[6.075, 9.782, 10.325], [9.276, 6.598, 8.974], [5.345, 8.141, 13.4], [2.996, 5.014, 5.257], [7.533, 1.186, 11.49], [1.262, 5.646, 13.38], [7.123, 1.639, 12.965], [2.117, 8.452, 12.509], [1.563, 6.036, 6.988], [8.41, 6.39, 10.324], [1.376, 9.862, 12.196], [9.256, 2.443, 7.542], [2.486, 1.594, 8.982], [7.947, 8.773, 13.086], [8.118, 1.306, 7.431], [8.479, 9.629, 10.283], [2.732, 4.383, 10.23], [5.619, 5.34, 8.528], [6.713, 5.843, 13.03], [2.945, 0.432, 10.013], [7.765, 0.892, 14.259], [3.418, 9.474, 7.511], [3.847, 1.046, 11.208], [8.483, 7.932, 8.456], [3.788, 5.896, 12.112], [4.455, 5.193, 5.96], [5.246, 6.572, 5.598], [1.819, 4.564, 6.324], [5.874, 6.776, 14.105], [4.248, 5.209, 7.618], [0.676, 8.232, 15.812], [1.164, 3.928, 10.336], [8.315, 5.401, 17.394], [0.276, 5.165, 10.98], [0.328, 7.123, 8.92], [9.274, 4.893, 13.252], [9.549, 8.665, 13.109], [0.98, 2.75, 11.432], [0.644, 3.569, 8.829], [4.739, 2.2, 7.674], [10.146, 8.079, 6.546], [4.772, 8.794, 6.935], [10.424, 5.747, 12.453], [6.522, 4.073, 8.009], [7.016, 1.912, 6.397], [3.622, 9.763, 9.114], [6.17, 6.789, 8.056], [9.905, 7.261, 12.368], [5.922, 2.996, 6.918], [5.887, 7.631, 6.682], [7.355, 0.295, 10.162], [8.675, 8.676, 7.03], [4.805, 8.637, 16.438], [8.685, 10.321, 7.079], [1.647, 10.289, 10.676], [0.257, 4.085, 6.221], [2.465, 3.141, 6.846], [3.265, 2.704, 13.406], [2.119, 8.528, 7.364], [7.323, 1.287, 8.845], [10.026, 3.853, 7.675], [3.101, 0.407, 6.778], [5.366, 3.873, 5.658], [4.096, 4.771, 11.026], [0.922, 7.451, 7.427], [7.697, 4.614, 13.512], [4.842, 3.43, 11.544], [9.201, 5.213, 8.075], [4.311, 2.113, 12.33], [5.245, 5.448, 10.069], [3.167, 1.871, 7.526], [7.318, 8.254, 6.192], [9.792, 2.371, 22.954], [8.437, 9.375, 24.414], [3.186, 5.871, 24.424], [8.437, 5.871, 24.416], [9.805, 5.87, 22.947], [7.136, 4.119, 24.053], [9.805, 9.372, 22.945], [9.335, 2.344, 20.818], [10.338, 8.753, 14.519], [7.275, 4.422, 15.056], [1.89, 7.621, 24.054], [7.142, 7.622, 24.045], [9.602, 9.363, 20.776], [8.378, 0.635, 22.464], [5.987, 2.373, 24.482], [0.376, 2.299, 19.323], [8.224, 7.654, 20.283], [3.129, 4.114, 22.473], [1.825, 5.81, 20.302], [1.882, 0.623, 24.061], [4.442, 6.202, 14.722], [1.629, 7.779, 18.676], [7.413, 3.214, 12.835], [4.308, 5.926, 20.858], [3.922, 6.749, 16.677], [0.735, 2.371, 24.483], [5.658, 4.119, 22.669], [2.889, 7.599, 20.316], [2.824, 4.065, 20.396], [4.553, 5.872, 22.951], [0.409, 4.119, 22.671], [5.997, 5.876, 24.474], [8.24, 9.218, 16.127], [7.082, 5.958, 20.574], [3.141, 7.624, 22.47], [5.656, 0.625, 22.669], [4.54, 2.373, 22.96], [10.608, 1.847, 15.293], [2.912, 0.564, 20.381], [9.743, 3.971, 18.937], [5.998, 9.37, 24.475], [6.698, 1.419, 19.622], [5.668, 7.623, 22.657], [4.312, 4.133, 19.047], [7.135, 0.624, 24.052], [6.385, 0.083, 16.979], [4.552, 9.373, 22.953], [0.432, 9.369, 19.004], [3.178, 2.374, 24.442], [8.418, 4.336, 20.354], [8.379, 4.112, 22.465], [5.593, 5.806, 19.224], [0.745, 5.875, 24.478], [7.09, 9.364, 20.244], [3.186, 9.374, 24.425], [4.158, 0.847, 18.698], [0.409, 0.626, 22.67], [3.128, 0.635, 22.474], [2.797, 6.922, 13.465], [6.892, 7.209, 15.302], [1.884, 4.118, 24.06], [8.429, 2.373, 24.433], [1.51, 0.647, 18.872], [0.419, 7.622, 22.661], [2.342, 5.658, 17.09], [8.392, 7.624, 22.46], [8.272, 0.492, 20.367], [8.277, 7.327, 16.914], [9.472, 0.603, 18.709], [0.745, 9.369, 24.476], [6.818, 3.954, 19.044], [4.234, 7.361, 18.717], [1.195, 2.438, 13.55], [10.258, 9.83, 12.267], [9.421, 7.863, 18.651], [6.9, 7.499, 18.506], [10.282, 6.966, 16.359], [5.514, 1.371, 13.175], [9.194, 0.682, 16.222], [5.585, 2.763, 17.096], [7.119, 3.986, 16.881], [4.267, 9.385, 20.654], [1.819, 0.461, 13.29], [0.662, 5.706, 18.3], [7.19, 8.066, 10.965], [9.565, 5.948, 20.768], [2.195, 7.747, 15.383], [4.283, 2.332, 20.796], [1.758, 9.343, 20.619], [1.704, 3.656, 18.714], [6.26, 9.608, 15.031], [5.52, 9.45, 18.527], [1.668, 2.316, 20.852], [5.258, 2.416, 18.907], [8.31, 2.588, 16.906], [5.5, 5.543, 17.167], [0.513, 9.48, 16.861]]}, "run_times": ["melt and quench of 2 cells with the learned potential PET-MAD, 64 runs (169 atoms): 2,068 to 5,326 s each on 4 vCPUs (AMD EPYC, Intel Xeon).", "r²SCAN relaxation, 127 runs (169 atoms): 461 to 5,617 s each on 16 vCPUs (AMD EPYC, Intel Xeon).", "HSE06 single point, 4 runs (169 atoms): 771 to 1,297 s each on 16 vCPUs (AMD EPYC, Intel Xeon)."]}